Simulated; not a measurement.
{"formula": "C12H21N2NaS", "space_group": "P-1", "property": "effective masses", "method": {"name": "r²SCAN+rVV10 without spin–orbit coupling or phonons, as the bare bands' conductivity masses, averaged over each edge's carriers at 300 K", "program": "The DFT code and BoltzTraP2 26.3.1"}, "notes": ["A carrier's mass is the harmonic mean over directions.", "The distance to the next band is the least at one k-point, among the states within 0.1 eV of the edge.", "A density-of-states mass gives the effective density of states at 300 K, and can lie under the conductivity mass where a band isn't parabolic.", "Values are capped at 50 mₑ. A heavier mass is only rough, and the interpolation's noise can make it far too light.", "Coordinates of k are in the reciprocal axes of the conventional cell.", "The remaining notes are on the crystal's structure and ground state.", "The gap in r²SCAN+rVV10 is typically 20 to 30% too narrow, by our tests."], "caution": "Some of these results are doubtful; see the notes after them.", "structure": {"cell": {"a": 5.891, "b": 10.936, "c": 11.636, "alpha": 62.13, "beta": 87.03, "gamma": 81.14}, "sites": [["Na", "2i", 0.2085, 0.1532, 0.4073], ["C", "2i", 0.0148, 0.1109, 0.8023], ["C", "2i", 0.0204, 0.8911, 0.3139], ["C", "2i", 0.0787, 0.5211, 0.6971], ["C", "2i", 0.169, 0.8552, 0.1327], ["C", "2i", 0.1754, 0.2178, 0.0876], ["C", "2i", 0.2359, 0.4093, 0.1206], ["C", "2i", 0.2416, 0.8589, 0.3703], ["C", "2i", 0.2565, 0.4448, 0.4256], ["C", "2i", 0.2977, 0.4606, 0.2139], ["C", "2i", 0.3892, 0.8239, 0.1862], ["C", "2i", 0.425, 0.8258, 0.3023], ["C", "2i", 0.4578, 0.7807, 0.8383], ["N", "2i", 0.1603, 0.4123, 0.3314], ["N", "2i", 0.2954, 0.2583, 0.1681], ["H", "2i", -0.0097, 0.2359, 0.0993], ["H", "2i", 0.0511, 0.4354, 0.1008], ["H", "2i", 0.0936, 0.4064, 0.7377], ["H", "2i", 0.1257, 0.077, 0.6403], ["H", "2i", 0.1572, 0.5447, 0.7658], ["H", "2i", 0.1406, 0.855, 0.0415], ["H", "2i", 0.1873, 0.0836, 0.8436], ["H", "2i", 0.1758, 0.5627, 0.608], ["H", "2i", 0.1593, 0.4034, 0.5149], ["H", "2i", 0.2277, 0.1071, 0.1167], ["H", "2i", 0.2124, 0.2788, -0.0165], ["H", "2i", 0.2484, 0.5585, 0.3887], ["H", "2i", 0.2778, 0.576, 0.1621], ["H", "2i", 0.3181, 0.4666, 0.0263], ["H", "2i", 0.3622, 0.7514, 0.7795], ["H", "2i", 0.3998, 0.73, 0.9397], ["H", "2i", 0.435, 0.395, 0.4478], ["H", "2i", 0.4025, 0.1995, 0.6574], ["H", "2i", 0.4184, 0.8939, 0.8005], ["H", "2i", 0.4778, 0.4229, 0.2454], ["H", "2i", 0.4648, 0.2029, 0.8629], ["S", "2i", 0.2879, 0.8598, 0.5177]], "relaxed_in": "r²SCAN+rVV10", "starting_structure": "a measured one from the Crystallography Open Database"}, "values": {"electron_mass_mₑ": 25, "electron_masses_by_direction_mₑ": {"along [101]": 11, "at 30° from a": 42, "at 10° from the normal to the ac plane": "over 50"}, "electron_density_of_states_mass_mₑ": 11, "effective_density_of_conduction_states_at_300_K_per_cm3": 9.7e+20, "conduction_bottom_at": "zone-boundary point k = (0, 0, 0.5)", "distance_to_the_next_conduction_band_eV": 0.07, "hole_mass_mₑ": 11, "hole_masses_by_direction_mₑ": {"at 5° from [101]": 4.1, "at 13° from [11−1]": 38, "at 12° from [1−10]": "over 50"}, "hole_density_of_states_mass_mₑ": 9.6, "effective_density_of_valence_states_at_300_K_per_cm3": 7.4e+20, "valence_top_at": "zone-boundary point k = (0.5, 0.5, 0.5)", "distance_to_the_next_valence_band_eV": 0.08}, "ground_state": {"method": "r²SCAN+rVV10", "program": "dft", "energy_above_hull_meV_per_atom": 129, "magnetic_order": "none"}, "notes_on_the_results": {"notes": ["Electrons, whose edge lies at the zone-boundary point k = (0, 0, 0.5): 11.2 mₑ along [101], 42.2 at 30° from a and 200 at 10° from the normal to the ac plane, with a harmonic mean of 25.5. Their density-of-states mass, with all bands and valleys, is 11.4 mₑ. At the edge's own wavevector, the next band lies 0.12 eV higher. Among the states within 0.1 eV of the edge, that vertical distance falls to about 0.07 eV.", "Holes, whose edge lies at the zone-boundary point k = (0.5, 0.5, 0.5): 4.08 mₑ at 5° from [101], 37.7 at 13° from [11−1] and 75 at 12° from [1−10], with a harmonic mean of 10.5. Their density-of-states mass, with all bands and valleys, is 9.58 mₑ. At the edge's own wavevector, the next band lies 0.16 eV lower. Among the states within 0.1 eV of the edge, that vertical distance falls to about 0.08 eV.", "The remaining notes are on the crystal's structure and ground state.", "Its volume ends 6% smaller than in the measured structure from which it began. The calculation leaves out thermal and zero-point expansion."], "on_the_method": {"known_error": "We have no test on bands as narrow as its electrons' and holes', whose masses depend strongly on the functional, and whose real carriers often hop as small polarons."}}, "run_times": {"this_property": ["r²SCAN+rVV10 single point with band energies, 4 runs (74 atoms, 16 k-points): from 20 s (bands at 50 k-points) to 62 s (bands at 320 k-points) on 16 vCPUs (AMD EPYC), summing to 3.0 min.", "BoltzTraP2, band interpolation and Boltzmann transport (74 atoms, 7 bands, 303 irreducible k-points): 2 s on 4 vCPUs (AMD EPYC).", "Together these used 47 vCPU-minutes."]}}